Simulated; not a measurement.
{"material": "amorphous SiO₂/largely crystalline HfO₂ with an oxide layer of 75% Al and 25% Li", "family": "dipole layers between amorphous silica and largely crystalline hafnia", "design": {"dopant": "Al", "codopant": "Li", "share": 25}, "added_cations_1e14_per_cm2": {"Al": 5.44, "Li": 1.81}, "method": "Learned potentials made this structure. NEP89 quenched the two films, and PET-MAD relaxed them, and then, with every mass set to 25 u, melted the middle of the stack at 5000 K, held it at 3200 K for 4.5 ps, cooled it to 1400 K in 9 ps and then to 100 K, and relaxed it. r²SCAN at 500 eV (PAW, Γ point, dipole correction) then relaxed it for up to 12 steps, towards 0.12 eV/Å. Atoms tagged 0 stayed where the potentials put them, and those tagged 2 moved as one body. The undoped stacks' and crystalline oxides' values were calculated beforehand in the DFT code, with the same PAW files. A threshold shift is the vacuum step of a blank, which is the same stack with a layer of HfO₂, less this stack's.", "check_against_measurements": "This method missed its check: for six elements, differences between mean shifts were 0.32 V off, where 0.25 was allowed and predicting no change gives 0.44. That supports a large change's direction, and not its size. The other quantities are unchecked. Measured with Al alone, in other stacks: +40 mV for each 10¹⁴/cm² (Suarez-Segovia et al., IEEE Electron Device Letters), and +0.12 V for 0.56 nm of its oxide (Zheng et al., IEEE Transactions on Electron Devices, 2022). No measured shift was compared for Li.", "limits": "There is no silicon channel, gate metal or fixed charge, and the layer was put at the interface by hand. The potentials have no explicit long-range electrostatics. PET-MAD's energies favour large dipoles more than r²SCAN's do, so it probably exaggerates differences between layers. The slab's free faces can set its gap. The melt's height is fixed by an assumed volume for each oxide, which the added thickness mostly repeats.", "note": "This is one small glass. Its step scatters from glass to glass by 0.6 to 1.2 V, depending on the layer, so only the mean of many is a prediction. A state's shares are as the DFT code divides it among the atoms, and another division would give other shares.", "zero_of_the_shifts": "The blank only adds HfO₂ to HfO₂, which should shift nothing, yet its vacuum step lies 0.26 ± 0.05 V from that of the stack with no layer, for an unknown cause. So the zero of these shifts is unsure by about that much, and those from the blank were mostly more negative than the measured ones.", "threshold_shift_of_all_cells_V": {"mean": -0.305, "standard_error": 0.081, "cells": 128, "mean_from_the_stack_with_no_layer": -0.041}, "r2SCAN": {"vacuum_step_hafnia_less_silica_eV": -0.906, "slab_gap_eV": 4.233, "highest_filled_state_shares": {"O": 0.95, "Si": 0.0, "Hf": 0.05, "Al": 0.0, "Li": 0.0}, "lowest_empty_state_shares": {"O": 0.58, "Si": 0.03, "Hf": 0.3, "Al": 0.06, "Li": 0.04}, "threshold_shift_V": 0.139, "largest_force_left_eV_per_angstrom": 0.089, "dopants": {"Al": {"effective_coordination_number": 3.9, "oxygen_bond_angstrom": 1.764, "share_of_its_oxygens_on_Si": 0.35, "share_of_its_oxygens_on_Hf": 0.53}, "Li": {"effective_coordination_number": 3.24, "oxygen_bond_angstrom": 1.947, "share_of_its_oxygens_on_Si": 0.71, "share_of_its_oxygens_on_Hf": 0.43}}, "Si_O_Si_bridges": 40, "oxygens_on_one_Si": 16, "O_O_bonds": 0}, "structure_from_the_learned_potentials": {"cell_angstrom": [10.5, 10.5, 28.0], "elements": "O Si Si O O Si Si O O Si O O O O O O Si Si O O O O O Si O O O O O Si O O Si Si Si O O O O O Si O Si O O Si O Si O O O O O O Si Si Si O Si O Si O O O O O Si Si Si O O O O O Hf O O O O O Hf O Hf O Hf O O O O Hf O O O O O Hf O Hf Hf O Hf O O Hf Hf O O O O Hf O O Hf O O Hf Hf O Hf Hf O Hf Hf O O O Hf O O O O Hf O Hf O O Hf Hf O O O O O O Al O Al O Li Al O Al O O Li Al O Al O O O O", "tags": "100010010110110111110011000011111010011100101100100110011100101100100111222212212121221211222221122221211212112212211212111111212112211222111111111111111111111111", "positions_angstrom": [[2.728, 4.828, 14.056], [0.858, 0.258, 6.444], [0.683, 7.931, 6.096], [0.767, 7.976, 7.726], [4.374, 1.009, 10.399], [5.648, 7.048, 6.351], [1.409, 3.101, 6.509], [5.58, 7.661, 12.31], [6.904, 7.275, 5.298], [3.378, 1.592, 11.558], [2.995, 7.99, 12.248], [8.52, 2.298, 7.972], [2.115, 8.947, 9.876], [5.135, 3.912, 14.532], [2.857, 6.079, 7.816], [1.994, 9.23, 14.583], [1.959, 7.84, 11.042], [4.087, 4.179, 13.362], [8.446, 7.782, 11.132], [2.054, 6.401, 10.327], [10.346, 3.455, 6.251], [1.143, 9.414, 5.562], [3.132, 0.434, 12.715], [9.71, 8.819, 11.251], [4.306, 6.373, 5.695], [8.108, 4.556, 6.75], [7.948, 8.412, 7.383], [8.141, 2.042, 5.498], [9.369, 9.875, 12.396], [7.729, 2.65, 9.339], [9.381, 5.347, 11.482], [0.628, 4.07, 10.133], [5.359, 6.33, 11.425], [8.178, 8.204, 5.762], [5.851, 0.31, 10.374], [1.36, 10.481, 7.967], [1.685, 6.778, 5.568], [2.107, 2.012, 10.645], [6.14, 9.568, 9.334], [0.635, 6.934, 14.659], [8.206, 0.493, 6.052], [6.148, 6.028, 7.499], [9.927, 3.844, 11.172], [6.993, 0.261, 7.147], [3.848, 2.85, 12.46], [0.944, 8.379, 15.417], [1.627, 2.932, 8.096], [8.802, 3.104, 6.575], [10.067, 9.376, 9.751], [5.395, 8.51, 7.08], [6.852, 3.969, 9.001], [8.756, 2.998, 10.496], [4.598, 6.483, 9.974], [9.749, 0.4, 6.566], [2.838, 5.842, 6.222], [1.916, 3.261, 9.632], [8.28, 6.218, 10.68], [6.828, 5.738, 11.159], [6.639, 9.308, 7.815], [1.596, 1.596, 5.876], [4.12, 2.482, 17.349], [2.412, 4.269, 5.936], [5.931, 10.242, 11.874], [6.878, 1.444, 9.923], [9.667, 7.594, 5.573], [8.064, 9.692, 5.057], [3.235, 5.803, 9.384], [0.899, 9.18, 8.817], [7.376, 5.182, 8.067], [8.366, 6.04, 9.055], [3.003, 3.694, 17.112], [3.242, 4.206, 9.655], [4.661, 6.493, 21.131], [4.331, 8.243, 22.942], [3.182, 9.993, 22.516], [7.14, 4.743, 22.896], [0.991, 4.74, 19.324], [9.584, 8.246, 22.939], [7.183, 9.996, 20.937], [3.549, 1.963, 18.754], [0.519, 1.243, 21.41], [0.497, 2.993, 17.205], [5.776, 4.742, 21.418], [5.818, 8.179, 19.276], [3.186, 2.993, 22.514], [1.888, 4.748, 22.892], [7.499, 4.388, 15.812], [7.188, 6.487, 20.935], [8.504, 2.602, 17.437], [7.375, 9.845, 18.757], [4.659, 2.993, 21.123], [4.657, 9.996, 21.132], [9.91, 6.497, 21.127], [1.886, 1.243, 22.882], [9.583, 4.748, 22.943], [1.599, 9.874, 18.506], [0.78, 8.241, 19.339], [8.439, 6.494, 22.52], [5.774, 1.245, 21.421], [9.581, 1.239, 22.938], [8.437, 2.994, 22.525], [4.612, 9.814, 14.729], [1.933, 2.997, 20.93], [7.303, 6.473, 18.825], [1.674, 4.196, 15.644], [7.189, 2.994, 20.938], [0.763, 1.211, 19.194], [9.909, 2.997, 21.134], [9.624, 1.132, 14.765], [9.933, 1.247, 16.843], [9.903, 9.993, 21.121], [7.142, 8.243, 22.888], [1.779, 2.934, 18.847], [1.933, 9.99, 20.929], [1.938, 6.493, 20.93], [7.059, 3.123, 18.832], [4.728, 8.166, 17.67], [4.328, 1.248, 22.942], [4.484, 9.267, 12.825], [3.185, 6.492, 22.517], [3.998, 1.434, 16.145], [2.693, 0.564, 14.977], [1.546, 6.561, 18.513], [0.809, 5.502, 16.898], [8.333, 8.098, 18.951], [8.839, 6.434, 16.492], [0.524, 4.747, 21.415], [6.177, 6.732, 16.966], [1.89, 8.245, 22.887], [3.404, 6.722, 18.05], [1.325, 0.381, 16.646], [8.437, 9.993, 22.518], [7.139, 1.248, 22.897], [9.38, 4.458, 16.899], [3.451, 9.584, 18.15], [4.33, 4.739, 22.937], [0.523, 8.247, 21.412], [5.771, 8.244, 21.418], [8.49, 4.831, 18.685], [6.482, 1.23, 19.252], [6.009, 4.784, 19.338], [1.277, 8.227, 16.98], [9.858, 8.911, 15.149], [7.851, 6.8, 14.196], [6.229, 10.377, 15.4], [5.629, 3.068, 17.263], [6.306, 3.11, 15.545], [6.199, 9.648, 17.055], [2.001, 6.521, 13.386], [8.956, 10.104, 14.077], [7.355, 9.551, 14.344], [10.459, 2.526, 14.022], [10.215, 3.984, 14.994], [9.058, 10.428, 17.898], [7.284, 8.129, 12.977], [9.375, 7.139, 14.95], [1.642, 2.266, 14.611], [7.213, 6.117, 15.686], [6.723, 1.506, 15.23], [0.488, 7.92, 11.721], [10.384, 2.989, 12.421], [4.512, 5.311, 12.314]]}, "structure_after_r2SCAN": {"cell_angstrom": [10.5, 10.5, 28.0], "elements": "O Si Si O O Si Si O O Si O O O O O O Si Si O O O O O Si O O O O O Si O O Si Si Si O O O O O Si O Si O O Si O Si O O O O O O Si Si Si O Si O Si O O O O O Si Si Si O O O O O Hf O O O O O Hf O Hf O Hf O O O O Hf O O O O O Hf O Hf Hf O Hf O O Hf Hf O O O O Hf O O Hf O O Hf Hf O Hf Hf O Hf Hf O O O Hf O O O O Hf O Hf O O Hf Hf O O O O O O Al O Al O Li Al O Al O O Li Al O Al O O O O", "tags": "100010010110110111110011000011111010011100101100100110011100101100100111222212212121221211222221122221211212112212211212111111212112211222111111111111111111111111", "positions_angstrom": [[2.948, 4.641, 14.038], [0.858, 0.258, 6.444], [0.683, 7.931, 6.096], [0.767, 7.976, 7.726], [4.388, 0.908, 10.308], [5.648, 7.048, 6.351], [1.409, 3.101, 6.509], [5.631, 7.577, 12.288], [6.904, 7.275, 5.298], [3.427, 1.488, 11.494], [3.044, 7.877, 12.184], [8.52, 2.298, 7.972], [2.114, 8.918, 9.868], [5.406, 3.766, 14.376], [2.857, 6.079, 7.816], [2.223, 9.045, 14.498], [1.959, 7.793, 11.021], [4.279, 4.025, 13.283], [8.474, 7.759, 11.109], [2.044, 6.359, 10.296], [10.346, 3.455, 6.251], [1.143, 9.414, 5.562], [3.17, 0.319, 12.629], [9.724, 8.813, 11.216], [4.306, 6.373, 5.695], [8.108, 4.556, 6.75], [7.948, 8.412, 7.383], [8.141, 2.042, 5.498], [9.428, 9.905, 12.332], [7.73, 2.65, 9.34], [9.427, 5.324, 11.464], [0.662, 4.03, 10.146], [5.405, 6.264, 11.376], [8.178, 8.204, 5.762], [5.888, 0.274, 10.362], [1.36, 10.481, 7.967], [1.685, 6.778, 5.568], [2.146, 1.966, 10.626], [6.202, 9.529, 9.346], [0.863, 6.733, 14.547], [8.206, 0.493, 6.052], [6.148, 6.028, 7.499], [9.952, 3.809, 11.173], [6.993, 0.261, 7.147], [4.003, 2.711, 12.379], [1.142, 8.191, 15.293], [1.627, 2.932, 8.096], [8.802, 3.104, 6.575], [10.058, 9.383, 9.72], [5.395, 8.51, 7.08], [6.852, 3.969, 9.001], [8.764, 2.996, 10.489], [4.613, 6.454, 9.949], [9.749, 0.4, 6.566], [2.838, 5.842, 6.222], [1.943, 3.228, 9.631], [8.331, 6.193, 10.656], [6.878, 5.694, 11.107], [6.639, 9.308, 7.815], [1.596, 1.596, 5.876], [4.31, 2.329, 17.244], [2.412, 4.269, 5.936], [5.937, 10.21, 11.863], [6.884, 1.439, 9.926], [9.667, 7.594, 5.573], [8.064, 9.692, 5.057], [3.242, 5.775, 9.372], [0.899, 9.18, 8.817], [7.376, 5.182, 8.067], [8.404, 6.022, 9.03], [3.198, 3.543, 17.035], [3.266, 4.177, 9.642], [4.868, 6.281, 21.027], [4.538, 8.03, 22.838], [3.39, 9.781, 22.412], [7.347, 4.531, 22.792], [1.195, 4.537, 19.222], [9.791, 8.034, 22.836], [7.39, 9.784, 20.833], [3.76, 1.769, 18.639], [0.726, 1.031, 21.306], [0.701, 2.818, 17.126], [5.982, 4.53, 21.314], [5.981, 7.968, 19.168], [3.392, 2.78, 22.41], [2.095, 4.536, 22.788], [7.702, 4.201, 15.754], [7.396, 6.275, 20.831], [8.708, 2.423, 17.374], [7.559, 9.645, 18.655], [4.866, 2.781, 21.019], [4.864, 9.783, 21.028], [10.117, 6.284, 21.023], [2.093, 1.031, 22.778], [9.79, 4.536, 22.839], [1.797, 9.662, 18.403], [0.99, 8.03, 19.237], [8.646, 6.281, 22.416], [5.981, 1.033, 21.317], [9.788, 1.027, 22.834], [8.644, 2.782, 22.421], [4.759, 9.679, 14.669], [2.14, 2.785, 20.826], [7.474, 6.279, 18.723], [1.844, 4.023, 15.58], [7.396, 2.781, 20.834], [0.951, 1.007, 19.074], [10.116, 2.785, 21.03], [9.788, 0.965, 14.736], [10.122, 1.075, 16.802], [10.11, 9.781, 21.017], [7.349, 8.03, 22.784], [1.984, 2.732, 18.756], [2.14, 9.778, 20.825], [2.145, 6.28, 20.826], [7.245, 2.923, 18.732], [4.926, 7.976, 17.543], [4.535, 1.035, 22.838], [4.519, 9.172, 12.782], [3.392, 6.28, 22.414], [4.161, 1.329, 16.003], [2.81, 0.426, 14.925], [1.762, 6.359, 18.422], [0.998, 5.338, 16.816], [8.505, 7.897, 18.854], [9.049, 6.252, 16.362], [0.731, 4.535, 21.311], [6.377, 6.553, 16.839], [2.097, 8.033, 22.783], [3.601, 6.528, 17.9], [1.515, 0.212, 16.554], [8.644, 9.78, 22.414], [7.346, 1.035, 22.793], [9.579, 4.296, 16.844], [3.64, 9.387, 18.028], [4.537, 4.527, 22.833], [0.73, 8.034, 21.308], [5.978, 8.032, 21.314], [8.671, 4.656, 18.616], [6.675, 1.028, 19.152], [6.19, 4.576, 19.23], [1.446, 8.054, 16.866], [10.06, 8.711, 14.977], [8.053, 6.584, 14.07], [6.389, 10.205, 15.319], [5.825, 2.892, 17.151], [6.513, 2.938, 15.439], [6.374, 9.473, 16.965], [2.316, 6.344, 13.336], [9.088, 9.962, 14.037], [7.515, 9.346, 14.306], [10.577, 2.377, 13.968], [10.376, 3.826, 14.946], [9.237, 10.225, 17.8], [7.358, 7.948, 12.982], [9.589, 6.929, 14.803], [1.77, 2.112, 14.508], [7.423, 5.924, 15.572], [6.911, 1.324, 15.144], [0.495, 7.915, 11.693], [10.404, 2.929, 12.402], [4.584, 5.203, 12.239]]}, "run_times": ["melt and quench of 2 cells with the learned potential PET-MAD, 64 runs (162 atoms): 2,732 to 5,122 s each on 4 vCPUs (AMD EPYC, Intel Xeon).", "r²SCAN relaxation, 128 runs (162 atoms): 128 to 1,038 s each on 16 vCPUs (AMD EPYC, Intel Xeon).", "HSE06 single point, 4 runs (162 atoms): 562 to 957 s each on 16 vCPUs (AMD EPYC, Intel Xeon)."]}